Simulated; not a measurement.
{"step": "Ni(CH3CH(CH2)NC(CH3)NCH(CH3)CH3)* → Ni* + CH3CH(CH2)NC(CH3)NCH(CH3)CH3*", "face": "NiAl(110)", "about": "Part of a network of reactions for the thermal atomic layer deposition of NiAl on itself. The slab was cut from the crystal at rev-vdW-DF2's lattice (a = 2.881 Å), and is 6.2 Å thick, with its lowest 50% of atoms held and Al and Ni outermost. In rev-vdW-DF2 it had the lowest surface energy of 8 endings of 5 low-index faces that aren't polar, each in its smallest cell, at chemical potentials midway between those of the film's equilibria with its two neighbouring solids. In rev-vdW-DF2's tests of this slab with Cl, CO and an adatom, a finer k-mesh than the energies' moved an energy of adsorption by up to 0.02 eV (1.2%), a wider cell (where the site was the same) by 0.01 eV (1.1%), and more held layers by 0.04 eV (2.9%), where the percentages are of those energies' mean size.", "method": "Plane-wave PAW DFT in our DFT code. rev-vdW-DF2 made the structures and vibrations, from starts that learned potentials proposed, and r²SCAN+rVV10, optB88-vdW and RPBE are single points on those structures. optB88-vdW is close kin to rev-vdW-DF2, so their agreement shows little, and RPBE has no dispersion, so it binds large fragments too weakly. A star marks what is adsorbed. Each fragment is alone in its cell on a clean face, where a film that grows is crowded and rough. Energies are electronic, with no zero-point energy unless they say so. The slab is Al56Ni56, with its lowest 56 atoms held, in a cell of 1.64 nm² by 25 Å, with a dipole correction. Its k-mesh is 2×2 shifted for structures and 3×3 for energies, which are extrapolated from a Gaussian smearing of 0.2 eV. Each energy had a search for lower electronic states. rev-vdW-DF2's also tested for a magnet, and the other methods have spin only where it found one. Wavenumbers are with the slab held still, so by the reduced mass the stretch of a bond to one of its atoms is too low, by up to about half where that atom is much the lighter. Reactants and products are each at their lowest found, and apart, from runs that aren't among those timed here. Atoms count as bonded within 1.22 times the sum of their covalent radii plus 0.1 Å, and hollows of different stacking aren't told apart.", "search": "The learned potential PET-MAD began 32 scans, and refined the lowest, which it also tried at 24 other places. Another learned potential climbed from 32 copies of the lowest tops. DFT tried 1 of the lowest paths, and a lower one may exist. Moves between sites and conformers are taken to be faster than the step. One calculator jumped between all these structures, which is the likely cause of any warning on its trajectory's energy.", "known_errors": ["Against 15 barriers of small molecules on Ru, Rh, Ir and NiAl, derived from measurements (three are those of functionals that match molecular beams, one of them RPBE), the mean absolute error was 0.41 eV (46% of the mean size) in rev-vdW-DF2, 0.50 (55%) in r²SCAN+rVV10, 0.35 (39%) in optB88-vdW and 0.16 (18%) in RPBE. On average rev-vdW-DF2 put the 7 from the gas 0.56 eV (77%) too low, the 5 splittings on the surface 0.29 eV (31%) too low and the 3 recombinations 0.28 eV (22%) too high. In rev-vdW-DF2, 29 differences between them of over 0.2 eV (0.87 on average) were 58% off, and 86% had the right sign. So rev-vdW-DF2 missed our pass mark (0.2 eV and 25%, with differences under 50% off and 85% right in sign). RPBE met it. Trends between faces are barely tested. No measured case had a halogen, a precursor or a large ligand, or was on Mo or a silicide.", "In all 26 whole reactions that were checked against tabulated enthalpies (of metal halides, carbonyls and RuO₄), all four methods put the way from the gaseous precursor to the film too far uphill, by a mean 1.6 to 1.9 eV a molecule (47% to 57% of the mean size). Their spread doesn't show this error, and how it's shared among the steps is unknown.", "A random 162 steps were searched again on PET-MAD alone, about three times as hard and from another seed. In rev-vdW-DF2 its top was over 0.1 eV lower (about 14% of a typical barrier) in 24, and that much higher in 11. Only 10 of the lower ones were converged saddles that lead to the products, and those were at most 0.5 eV lower.", "As a test of the program alone, VASP made r²SCAN+rVV10 single points on the same structures for 1099 steps of smaller fragments without spin. Its barriers differed from our DFT code's by a mean 0.004 eV (0.6% of their mean size), and by at most 0.03."], "outcome": "The top is a saddle that was converged on DFT's forces, with a negative curvature along its mode. DFT relaxations from its two sides gave the structures before and after it. Those could stop at 0.05 eV/Å, so either may be a shelf and no true minimum.", "top_above_the_reactants_eV": {"rev-vdW-DF2": 0.42, "r²SCAN+rVV10": 0.56, "optB88-vdW": 0.42, "RPBE": 0.71, "range": "0.29 eV, 55% of their mean size (0.14 eV without RPBE)"}, "reaction_energy_eV": {"rev-vdW-DF2": 0.2, "r²SCAN+rVV10": 0.34, "optB88-vdW": 0.17, "RPBE": 0.34, "range": "0.17 eV, 65% of their mean size (0.17 eV without RPBE)", "signs": "agree"}, "rates": {"about": "By transition-state theory, at kT/h over the highest in free energy of the top and the two sides, with no tunnelling, diffusion or count of equivalent paths. Where two fragments meet, a constant is per site, and is to be multiplied by both coverages. The adsorbate's atoms vibrate harmonically on a rigid slab, with imaginary modes and those under 50 cm⁻¹ raised to that, which understates the entropy of what is loosely bound.", "°C": [200, 300, 400], "forward": {"rev-vdW-DF2_zero_point_change_to_the_top_eV": 0.0, "rev-vdW-DF2_prefactor_over_the_top_at_300_°C_per_s": "2.2e+12", "log10_rate_constant_per_s": {"rev-vdW-DF2": [7.8, 8.6, 9.2], "r²SCAN+rVV10": [6.3, 7.4, 8.1], "optB88-vdW": [7.9, 8.7, 9.2], "RPBE": [4.8, 6.1, 7.1], "range": [3.1, 2.6, 2.1], "range_without_RPBE": [1.6, 1.3, 1.1]}}, "backward": {"rev-vdW-DF2_zero_point_change_to_the_top_eV": 0.01, "rev-vdW-DF2_prefactor_over_the_top_at_300_°C_per_s": "1.6e+12", "log10_rate_constant_per_s": {"rev-vdW-DF2": [9.8, 10.2, 10.5], "r²SCAN+rVV10": [9.8, 10.2, 10.5], "optB88-vdW": [9.5, 10.0, 10.3], "RPBE": [8.2, 8.9, 9.4], "range": [1.6, 1.3, 1.1], "range_without_RPBE": [0.3, 0.2, 0.2]}}}, "in_rev-vdW-DF2": {"apart": {"Ni(CH3CH(CH2)NC(CH3)NCH(CH3)CH3)*": "Ni to 2 Al and 2 Ni; C to 1 Al and 1 Ni; N to 1 Al", "Ni*": "Ni to 2 Al and 2 Ni", "CH3CH(CH2)NC(CH3)NCH(CH3)CH3*": "C to 1 Al and 1 Ni; N to 1 Al (×2)"}, "along_the_path": {"before": {"eV_against_the_top_on_the_structures_mesh": -0.15, "parting_Ni1–N11_Å": 2.05, "bonded": "Ni to 2 Al and 2 Ni; C to 1 Al and 1 Ni; N to 1 Al (×2)"}, "top": {"eV_against_the_top_on_the_structures_mesh": 0.0, "parting_Ni1–N11_Å": 3.12, "bonded": "Ni to 2 Al and 2 Ni; C to 1 Ni; N to 1 Al (×2)"}, "after": {"eV_against_the_top_on_the_structures_mesh": -0.01, "parting_Ni1–N11_Å": 3.35, "bonded": "Ni to 2 Al and 2 Ni; C to 1 Ni; N to 1 Al and 1 Ni; N to 1 Al"}}, "at_the_top": {"bonds_to_the_slab_Å": {"Ni1–Ni(s)": [2.3, 2.32], "Ni1–Al(s)": [2.35, 2.53], "C2–Ni(s)": [2.04], "N11–Al(s)": [2.03], "N17–Al(s)": [1.97]}, "own_bonds_Å": {"C2–C5": 1.53, "C5–C7": 1.53, "C5–N11": 1.49, "N11–C12": 1.37, "C12–C13": 1.51, "C12–N17": 1.32, "N17–C18": 1.48, "C18–C20": 1.53, "C18–C24": 1.53}, "bader_charge_e": -1.88, "bader_charges_e": {"Ni1": -0.64, "C2": -0.26, "C5": 0.34, "C7": 0.01, "N11": -1.28, "C12": 0.99, "C13": 0.02, "N17": -1.35, "C18": 0.31, "C20": 0.02, "C24": 0.02}, "work_function_eV": {"clean": 4.87, "with_it": 3.85}, "d_band_centre_of_the_bonded_atoms_when_clean_eV": -1.54, "largest_move_of_a_slab_atom_Å": 0.2, "wavenumbers_cm-1": "43 57 80 95 119 125 128 145 150 168 174 189 194 197 210 238 266 286 341 360 405 423 429 471 507 539 590 615 694 783 827 868 902 911 932 966 986 1004 1014 1036 1106 1115 1119 1135 1163 1213 1284 1293 1301 1315 1345 1347 1349 1354 1369 1379 1411 1420 1426 1426 1433 1443 1450 1460 1514 2713 2776 2899 2907 2925 2936 2946 2959 2972 2989 3000 3006 3015 3019 3035 3123", "structure_Å": "Ni1 0.00 0.00 1.41; C2 3.61 -2.04 1.83; H3 4.60 -2.27 2.25; H4 3.49 -0.95 2.06; C5 2.54 -2.78 2.64; H6 2.38 -2.17 3.55; C7 3.02 -4.16 3.09; H8 2.19 -4.86 3.29; H9 3.64 -4.07 3.99; H10 3.65 -4.63 2.31; N11 1.24 -2.81 1.92; C12 0.12 -3.01 2.69; C13 0.23 -2.94 4.19; H14 0.47 -1.91 4.51; H15 1.03 -3.59 4.56; H16 -0.70 -3.24 4.67; N17 -1.04 -3.22 2.09; C18 -2.35 -3.16 2.78; H19 -3.07 -3.13 1.92; C20 -2.70 -4.45 3.53; H21 -2.12 -4.58 4.46; H22 -2.51 -5.33 2.90; H23 -3.77 -4.44 3.79; C24 -2.63 -1.88 3.55; H25 -2.16 -1.83 4.54; H26 -2.29 -1.00 2.97; H27 -3.71 -1.78 3.70; Al(s) -1.09 1.53 0.00; Al(s) 1.24 -1.81 0.15; Ni(s) 1.47 0.76 -0.19; Ni(s) -1.24 -1.05 -0.24; Ni(s) 3.73 -2.62 -0.12; Al(s) -1.14 -3.52 0.14"}}, "notes": ["Whatever has over nine atoms other than H is in a wider cell than the rest. Each energy is taken against its own cell's clean slab."], "doubts": ["Some of these results are doubtful; see the notes after them."], "notes_on_the_results": {"doubts": ["On a rigid slab the saddle has no imaginary mode, so its lowest one is left out of the rates."]}, "run_times": ["a search for a fragment's poses with the learned potential PET-MAD (139 atoms): 1,227 s on 16 vCPUs (AMD EPYC).", "a search for a step's saddles with the learned potential PET-MAD (139 atoms): 1,922 s on 16 vCPUs (AMD EPYC).", "rev-vdW-DF2 search for a saddle and its ends in our DFT code, with the learned potential PET-MAD choosing the steps (139 atoms): 982 s on 16 vCPUs (Intel Xeon).", "rev-vdW-DF2 relaxation of a slab in our DFT code (112 atoms): 39 s on 16 vCPUs (AMD EPYC).", "rev-vdW-DF2 single point on a slab in our DFT code, with a search for lower electronic states, 3 runs (112 to 139 atoms): 30 to 642 s each on 16 vCPUs (AMD EPYC, Intel Xeon).", "r²SCAN+rVV10 single point on a slab in our DFT code, with a search for lower electronic states, 2 runs (112 to 139 atoms): 181 to 375 s each on 16 vCPUs (AMD EPYC, Intel Xeon).", "optB88-vdW single point on a slab in our DFT code, with a search for lower electronic states, 2 runs (112 to 139 atoms): 49 to 64 s each on 16 vCPUs (AMD EPYC).", "RPBE single point on a slab in our DFT code, with a search for lower electronic states, 2 runs (112 to 139 atoms): 39 to 64 s each on 16 vCPUs (AMD EPYC).", "searches for saddles and their ends with a learned potential, and not DFT (139 atoms): 20 s on one shared H100.", "rev-vdW-DF2 force constants of an adsorbate by finite differences in our DFT code, 5 runs (139 atoms): 1,023 to 3,374 s each on 16 vCPUs (AMD EPYC, Intel Xeon)."]}